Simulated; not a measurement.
{"formula": "Ti2IrCu", "space_group": "P4/mmm", "property": "electric field gradients and quadrupole couplings", "method": {"name": "r²SCAN", "program": "dft", "known_error": "These runs use's own PAW data, which differ from the ground state's."}, "notes": ["The gradients are for atoms at rest. Vzz is the tensor's principal value of largest size. A coupling is the size of eQVzz/h, for the isotope's tabulated quadrupole moment Q (Stone, IAEA, INDC(NDS)-0833, 2021).", "Spin–orbit coupling is left out, which can move the gradients at and beside Ir. In our tests it moved some heavy elements' by next to nothing, and Bi's in Bi₂Se₃ by over half."], "caution": "Some of these results are doubtful; see the notes after them.", "structure": {"cell": {"a": 4.435, "c": 2.968}, "sites": [["Ti", "2e", 0, 0.5, 0.5], ["Ir", "1a", 0, 0, 0], ["Cu", "1c", 0.5, 0.5, 0]], "relaxed_in": "r²SCAN", "starting_structure": "a calculated one from the Alexandria database"}, "values": {"sites": {"Ti": {"Vzz_1e21_V_per_m2": 2.85, "asymmetry": 0.76, "isotope": "49Ti", "quadrupole_coupling_size_MHz": 17.0, "highest_NQR_line_MHz": 3.42}, "Ir": {"Vzz_1e21_V_per_m2": 5.93, "asymmetry": 0.0, "Vzz_axis": "along c (towards a neighbouring Ir)", "isotope": "191Ir", "quadrupole_coupling_size_MHz": 117, "highest_NQR_line_MHz": 58.5}, "Cu": {"Vzz_1e21_V_per_m2": -1.89, "asymmetry": 0.0, "isotope": "63Cu", "quadrupole_coupling_size_MHz": 10.1, "highest_NQR_line_MHz": 5.04}}}, "ground_state": {"method": "r²SCAN", "program": "dft", "energy_above_hull_meV_per_atom": 29, "magnetic_order": "none"}, "notes_on_the_results": {"notes": ["By Löwdin's projections in the DFT code, Ir's d orbitals hold 7.97 electrons, and dxy + dx²−y² − (dxz + dyz)/2 − dz² is +0.06, with z along the axis of Vzz. These counts move charge from anions to cations, so they compare only between sites with like neighbours, and to about 0.03 electron. A positive imbalance makes Vzz more positive, but uneven p orbitals, which aren't counted, often outweigh it.", "The gradient at Ir is less sure than the known error says.", "At Ti and Cu, a coarser mesh of k-points may change the gradient by up to a quarter, or by 0.04 × 10²¹ V/m² where it is small.", "The remaining notes are on the crystal's structure and ground state.", "The crystal's relaxation moved far from the starting structure."]}, "run_times": {"this_property": ["r²SCAN single point with electric field gradients (4 atoms, 16,848 k-points): 2.1 min on 4 vCPUs (Intel Xeon).", "r²SCAN single point with electric field gradients on a coarser k-mesh as a check (4 atoms, 6,422 k-points): 1.7 min on 4 vCPUs (Intel Xeon).", "r²SCAN single point (4 atoms, 3,564 k-points): 41 s on 4 vCPUs (Intel Xeon).", "Together these used 18 vCPU-minutes."]}}